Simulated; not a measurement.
{"formula": "MnF3", "space_group": "Pm-3m", "property": "Bader charges", "method": {"name": "r²SCAN+U (U = 1.7 eV on Mn), with Bader's analysis of the density", "program": "our DFT code", "known_error": "In our tests on over 100 crystals, our DFT code's and VASP's mean charges of an element differed by 0.01 e in the median, and by about 0.3 e at most, in perchlorates, where our DFT code's match a calculation with all the electrons."}, "notes": ["A Bader charge is not an oxidation state: in a salt it's usually smaller, and in an alloy it also counts how the atoms share the space.", "Our own script averages the atoms' charges, and gives any maximum of the density on a bond between two like atoms of a non-metal or metalloid to those atoms.", "Electrons between the atoms, as in an electride, count as an atom's unless the density has a maximum there.", "The remaining notes are on the crystal's structure and ground state.", "r²SCAN+U can choose the wrong magnetic order, or give one to a crystal that really has none."], "caution": "The crystal's structure or ground state is in some doubt; see the notes after the results.", "structure": {"cell": {"a": 3.837}, "sites": [["Mn", "1a", 0, 0, 0], ["F", "3d", 0.5, 0, 0]], "relaxed_in": "r²SCAN+U (U = 1.7 eV on Mn)", "starting_structure": "a calculated one from the Open Quantum Materials Database"}, "values": {"mean_charges_e": {"Mn": 2.08, "F": -0.69}, "mean_basin_volumes_Å3": {"Mn": 7.4, "F": 14.9}}, "ground_state": {"method": "r²SCAN+U", "program": "our DFT code", "energy_above_hull_meV_per_atom": 23, "magnetic_order": "ferromagnetic", "kind_of_order_is_decided_in_this_method": false}, "notes_on_the_results": {"notes": ["The basins leave out 8% of the cell, where the density is under 0.001 electrons per bohr³.", "The remaining notes are on the crystal's structure and ground state.", "The crystal's relaxation began in space group P321 with 12 atoms in the primitive cell, and ended within 0.03 Å of the higher symmetry of space group Pm-3m.", "The crystal lies 23 meV per atom above another structure of this formula, a measured one (COD 2310706) in space group C2/c.", "The Mn ions lie on a symmetry axis and, by a rough count from the net moment, may have their d level partly filled, and no run started from a Jahn–Teller distortion that alternates from ion to ion. So r²SCAN+U could have missed a gap that needs such a distortion, or an order of the orbitals or charges.", "The crystal comes out as a metal with its U, which suits insulators: a U favours moments, and an order of charges or orbitals that would open a gap can be missed."]}, "run_times": {"this_property": ["Our DFT code, r²SCAN+U single point with Bader charges (12 atoms, 486 k-points, spin-polarised): 33 s on 16 vCPUs (Intel Xeon)."]}}